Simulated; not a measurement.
{"formula": "InAl2Sb3", "space_group": "Cc", "property": "point defect", "of": {"defect": "Sb on In's site"}, "method": {"name": "HSE06 supercell at one k-point, with the atoms held where r²SCAN+rVV10 left them after a search in PBEsol, and corrected for its size", "program": "VASP 6.6.1, with our DFT code for the band gap and the permittivities, and pydefect 0.10.1 for the correction", "known_error": "This sort of defect wasn't checked systematically, but donors' levels deeper than 0.1 eV were 0.3 eV from measured ones on average, and anion vacancies' 0.5 eV."}, "notes": ["Charges from +2 to 0 were calculated, in a supercell of 48 atoms whose images lie 11.7 Å apart. There, at one mean-value k-point, away from Γ, VASP relaxed eleven defect structures with PBEsol, and then, with r²SCAN+rVV10, the best at each charge that the defect held. A relaxation stops, often at its first step in the second functional, once it is predicted to gain under 4 meV more in the first or 8 meV in the second, and that gain is counted. One that runs out of steps may have up to 50 meV left. The size correction (after Kumagai and Oba) uses a static permittivity of 12.8 to 12.9 by axis.", "Only the nearest neighbours are listed, so longer bonds may be left out.", "The remaining notes are on the crystal's structure and ground state.", "The gap in r²SCAN+rVV10 is typically 20 to 30% too narrow, by our tests.", "With spin–orbit coupling a gap in r²SCAN+rVV10 is usually too narrow, so it needn't be nearer the real one than the gap without."], "caution": "Some of these results are doubtful; see the notes after them.", "structure": {"cell": {"a": 7.675, "b": 13.308, "c": 7.675, "beta": 109.31}, "sites": [["In", "4a", 0, 0.0856, 0], ["Al", "4a", 0.0003, 0.253, 0.5006], ["Al", "4a", 0.0006, 0.4171, 1.0001], ["Sb", "4a", 0.1111, 0.4177, 0.3686], ["Sb", "4a", 0.1311, 0.2583, 0.8701], ["Sb", "4a", 0.1344, 0.0909, 0.3869]], "relaxed_in": "r²SCAN+rVV10", "starting_structure": "a calculated one from the Alexandria database"}, "values": {"host_band_gap_eV": 1.62, "stable_charges": [2, 1, 0], "further_charges_may_be_stable": true, "transition_levels": [{"charges": "+2/+1", "above_valence_band_eV": 0.47, "below_conduction_band_eV": 1.15}, {"charges": "+1/0", "above_valence_band_eV": 0.82, "below_conduction_band_eV": 0.8}]}, "ground_state": {"method": "r²SCAN+rVV10", "program": "our DFT code", "energy_above_hull_meV_per_atom": 1, "magnetic_order": "none"}, "notes_on_the_results": {"notes": ["VASP then ran HSE06 on three of the defect's structures and on the perfect cell, with the atoms held. Those are the states that were stable in r²SCAN or might become so, and the hybrid hasn't tested any other charge. The valence-band top is the perfect cell's highest level, moved by r²SCAN's step from its k-point to the true top, and the gap of 1.6 eV is HSE06's by our DFT code. These values leave out spin–orbit coupling, which narrows the ground state's gap by 0.21 eV.", "As the Fermi level rises through the gap, the defect's charge goes from +2 to +1, then 0. (+2/+1) lies 0.47 eV above the valence-band top and 1.15 eV below the conduction-band bottom. (+1/0) lies 0.82 eV above the valence-band top and 0.80 eV below the conduction-band bottom. No negative state was found to be stable in the gap.", "Counting from the valence-band top, the study from r²SCAN+rVV10's energies, in the same gap, has (+2/+1) at 0.37 eV; (+1/0) at 0.75 eV.", "At a charge of +2, it has 4 Sb at 2.84 to 2.88 Å, where In had 4 Sb at 2.81 Å. At a charge of +1, with one unpaired electron and 83% of the atoms' spin on five Sb, it has 4 Sb at 2.88 to 2.95 Å, where In had 4 Sb at 2.81 Å. At a charge of 0, it has 4 Sb at 2.92 to 3.02 Å, where In had 4 Sb at 2.81 Å.", "No run was made at a negative charge, since the search stops where PBEsol shows no level of the defect's own for more electrons, so such a state isn't ruled out."]}, "run_times": {"this_property": ["Our DFT code, r²SCAN single point, 2 runs (12 atoms): 11 s (3×3×3 k-mesh) and 29 s (5×5×5 k-mesh) on 4 vCPUs (AMD EPYC).", "Our DFT code, r²SCAN single point with band energies (12 atoms, 3×3×3 k-mesh, bands at 72 k-points): 20 s on 16 vCPUs (AMD EPYC).", "Our DFT code, r²SCAN single point with band energies, 3 runs (12 atoms): from 13 s (3×3×3 k-mesh, bands at 8 k-points) to 20 s (4×4×4 k-mesh, bands at 4 k-points) on 4 vCPUs (AMD EPYC), summing to 53 s.", "Our DFT code, HSE06 single point with band energies (12 atoms, 36 k-points, bands at 2 k-points): 2.5 min on 16 vCPUs (AMD EPYC).", "Our DFT code, r²SCAN DFPT Γ-point phonons, permittivity and Born charges with their ground state (12 atoms, 4×4×4 k-mesh, 6×6×6 k-mesh for the density and further k-points of its own for the field's response): 7.3 min on 16 vCPUs (AMD EPYC).", "pydefect, finite-size charge corrections, 10 runs: 2 to 3 s each on 4 vCPUs (AMD EPYC), summing to 21 s.", "Its runs, timed or not, include those on the perfect crystal, and the semilocal search for the defect's structures."]}}